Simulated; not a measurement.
{"formula": "Ba2Mn(AsO4)2", "space_group": "P2_1/c", "property": "Bader charges", "method": {"name": "r²SCAN+U (U = 1.7 eV on Mn), with Bader's analysis of the density", "program": "our DFT code", "known_error": "In our tests on over 100 crystals, our DFT code's and VASP's mean charges of an element differed by 0.01 e in the median, and by about 0.3 e at most, in perchlorates, where our DFT code's match a calculation with all the electrons."}, "notes": ["A Bader charge is not an oxidation state: in a salt it's usually smaller, and in an alloy it also counts how the atoms share the space.", "Our own script averages the atoms' charges, and gives any maximum of the density on a bond between two like atoms of a non-metal or metalloid to those atoms.", "The remaining notes are on the crystal's structure and ground state.", "In our tests on oxides of divalent Mn or Ni, the gap in r²SCAN with a U was mostly too narrow, by up to 1.8 eV.", "r²SCAN+U can choose the wrong magnetic order, or give one to a crystal that really has none."], "values": {"mean_charges_e": {"Ba": 1.68, "Mn": 1.57, "As": 2.78, "O": -1.31}, "mean_basin_volumes_Å3": {"Ba": 25.7, "Mn": 10.4, "As": 7.8, "O": 16.6}}, "structure": {"cell": {"a": 5.5, "b": 9.219, "c": 17.485, "beta": 107.91}, "sites": [["Ba", "4e", 0.0285, 0.1637, 0.2683], ["Ba", "4e", 0.1886, 0.6983, 0.9796], ["Mn", "4e", 0.4085, 0.0173, 0.1379], ["As", "4e", 0.1793, 0.0925, 0.9237], ["As", "4e", 0.4214, 0.1045, 0.6626], ["O", "4e", 0.1207, 0.6463, 0.6296], ["O", "4e", 0.2093, 0.103, 0.0217], ["O", "4e", 0.2446, 0.0346, 0.5736], ["O", "4e", 0.2357, 0.5731, 0.3898], ["O", "4e", 0.265, 0.6079, 0.8317], ["O", "4e", 0.3059, 0.2278, 0.1719], ["O", "4e", 0.3793, 0.0037, 0.7387], ["O", "4e", 0.3903, 0.2025, 0.8992]], "relaxed_in": "r²SCAN+U (U = 1.7 eV on Mn)", "starting_structure": "a calculated one from the Materials Project"}, "ground_state": {"method": "r²SCAN+U", "program": "our DFT code", "energy_above_hull_meV_per_atom": 5, "magnetic_order": "antiferromagnetic"}, "run_times": {"this_property": ["Our DFT code, r²SCAN+U single point with Bader charges (104 atoms, 24 k-points, spin-polarised): 6.8 min on 32 vCPUs (AMD EPYC)."]}}